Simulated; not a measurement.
{"series": "Core levels of the products of the adsorption of F on hydroxylated crystalline oxides", "what_changes": "the oxide", "about": "These values are gathered from the members' own records, and the series may have further members that aren't given here. A pair of members is compared in the methods that have both. The methods disagree on it if two put it in opposite orders, each by more than any stated margin, and it's otherwise too close to tell if one is within that margin. Signs are counted likewise. A percentage is null where the mean size is within the margin. Agreement between methods doesn't show that they're right.", "quantities": [{"quantity": "F 1s binding energy from the clean face's vacuum level, in eV", "methods_and_checks": ["Plane-wave PAW DFT in VASP 6.6.1, as the difference of total energies with and without a core hole, corrected on a surface for the hole's periodic images. Each functional takes the same structure, which r²SCAN+rVV10 in our DFT code relaxed, mostly from a learned potential's proposal. Each element's binding energies are tied to one measured line, so the functionals' agreement on their size shows little, and it's their changes between members that test them. The runs have a frozen core, and on our test molecules r²SCAN's 2p shifts of Al, Si, P and S were on average 6 to 7% larger than all-electron PySCF's, by up to 0.6 eV, and some metals' were off by as large a share or more. A small shift whose initial- and final-state parts nearly cancel can be off by a larger one. A member with unlike atoms of an element gives the sort that its note names. Unless the quantity names an element, that atom can be of another element from one member to the next, as the one that binds comes first. Outside metals each face has its own zero, its vacuum level, so a change of binding energy between faces includes that of their potentials, and spectra wouldn't show it as it stands. Members can differ in their site and coverage, and their own records have the known errors."], "members": [{"member": "hydroxylated α-Al₂O₃(0001), with 15.3 bridging OH per nm²", "note": "1s of F in HF (which has no bond to the surface), bonded to H; its sort is unchecked against measurements", "r²SCAN": 689.69, "HSE06": 689.9, "PBEsol": 689.35}, {"member": "α-cristobalite SiO₂(101) with 4.9 single silanols per nm²", "note": "1s of F in HF (which has no bond to the surface), bonded to H; its own record has a doubt; its sort is unchecked against measurements. Its energy was slow to settle, probably as electrons drifted into a level that the hole pulls down, so every functional's value may include some or all of that transfer.", "r²SCAN": 692.35, "HSE06": 692.54, "PBEsol": 692.02}], "agreement": {"margin": 0.1, "all methods": {"on_each_member's_sign": {"agree": 2, "disagree": 0}, "on_each_pair's_order": {"agree": 1, "disagree": 0}}, "HSE06 against r²SCAN": {"on_each_member's_sign": {"agree": 2, "disagree": 0}, "on_each_pair's_order": {"agree": 1, "disagree": 0}, "mean_difference": 0.2, "mean_absolute_difference_as_percent_of_the_mean_size": 0.0, "mean_absolute_difference_in_changes_between_members_as_percent_of_their_mean_size": 0.8}, "PBEsol against r²SCAN": {"on_each_member's_sign": {"agree": 2, "disagree": 0}, "on_each_pair's_order": {"agree": 1, "disagree": 0}, "mean_difference": -0.335, "mean_absolute_difference_as_percent_of_the_mean_size": 0.0, "mean_absolute_difference_in_changes_between_members_as_percent_of_their_mean_size": 0.4}}}]}